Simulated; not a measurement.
{"material": "amorphous Zr₇₀Y₂₁Hf₉ oxide", "nominal_atomic_percent": {"Hf": 3.11, "O": 65.46, "Y": 7.25, "Zr": 24.18}, "how_its_cells_were_made": "The learned potential PET-MAD-S 1.6 cooled 6 melts of about 100 atoms (starting temperature 3700 to 4200 K) at 82 to 260 K/ps, with its pressure corrected to DFT's, to 45% of their starting temperature, and then to 300 K in a few ps. VASP, in r²SCAN+rVV10 without spin, then relaxed each glass's atoms and volume at 0 K. Springs kept the hot anions from pairing. So fast a quench leaves more disorder than a real glass has, and the composition may really crystallise or unmix.", "cell": "Number 5 of 6. One cell's values scatter about the glass's.", "atoms_in_the_cell": {"Hf": 4, "O": 65, "Y": 6, "Zr": 24}, "structure": {"method": "A learned potential's quench, last relaxed in r²SCAN+rVV10 by our DFT code.", "cubic_cell_side_angstrom": 10.804, "positions_angstrom": {"Hf": [[0.32, 5.09, 10.58], [0.71, 6.76, 3.2], [0.43, 8.16, 8.78], [4.58, 6.81, 2.65]], "O": [[9.36, 4.16, 5.03], [10.35, 6.54, 4.83], [0.31, 10.28, 2.17], [6.22, 4.91, 10.28], [7.2, 2.65, 0.11], [5.85, 0.01, 2.01], [7.78, 5.41, 1.92], [1.59, 8.07, 1.59], [4.38, 7.96, 4.28], [3.63, 2.63, 3.55], [1.06, 3.37, 6.43], [6.84, 0.04, 10.31], [1.36, 1.65, 10.19], [2.06, 5.93, 6.44], [1.0, 4.6, 4.06], [4.14, 6.33, 0.61], [2.72, 6.1, 3.06], [6.25, 9.78, 5.78], [9.97, 3.46, 10.25], [7.02, 8.58, 8.42], [1.18, 8.96, 7.09], [4.7, 7.68, 7.37], [1.4, 6.82, 9.88], [9.34, 1.35, 2.55], [6.36, 2.46, 2.64], [4.66, 8.7, 9.83], [1.34, 0.77, 4.97], [7.69, 7.37, 5.49], [1.54, 8.46, 4.2], [4.3, 3.37, 1.14], [7.34, 5.94, 8.15], [9.54, 7.79, 2.87], [10.67, 5.88, 1.57], [7.56, 10.44, 3.82], [10.3, 6.82, 7.57], [2.01, 4.53, 0.81], [10.36, 0.42, 8.4], [8.14, 9.64, 1.33], [2.43, 0.57, 1.52], [4.06, 5.62, 8.76], [3.68, 9.95, 6.25], [9.34, 5.94, 10.03], [6.89, 1.88, 5.37], [6.25, 8.09, 2.52], [4.13, 2.89, 9.06], [6.78, 7.51, 10.79], [2.0, 1.02, 7.53], [3.98, 8.87, 1.63], [7.21, 0.46, 7.85], [9.83, 10.28, 4.93], [9.63, 8.67, 9.8], [4.45, 0.91, 10.72], [5.3, 4.99, 3.11], [7.07, 3.1, 8.21], [1.99, 9.46, 9.71], [9.12, 9.52, 7.16], [1.68, 4.22, 9.08], [4.25, 2.74, 6.02], [9.48, 4.15, 7.71], [0.91, 2.64, 2.37], [4.56, 0.48, 8.23], [3.91, 0.0, 3.73], [9.44, 1.68, 6.21], [6.79, 4.51, 5.31], [9.35, 0.78, 10.79]], "Y": [[8.3, 5.94, 4.06], [10.75, 2.53, 4.37], [0.24, 2.55, 8.41], [8.77, 7.29, 0.84], [2.92, 7.89, 5.96], [3.07, 4.17, 7.29]], "Zr": [[7.99, 0.11, 5.8], [2.83, 0.54, 9.47], [0.29, 1.23, 1.1], [3.56, 4.4, 10.29], [5.37, 9.54, 7.58], [5.64, 9.57, 3.84], [8.18, 4.36, 9.46], [5.91, 1.68, 9.19], [4.25, 1.35, 1.91], [5.74, 6.77, 9.13], [7.73, 1.02, 1.37], [5.96, 9.22, 0.6], [0.16, 5.25, 6.22], [6.33, 4.17, 1.38], [3.17, 0.96, 5.74], [2.4, 4.05, 2.72], [8.35, 7.52, 7.25], [8.65, 10.38, 9.19], [5.57, 3.19, 4.46], [2.91, 7.94, 0.03], [0.22, 10.61, 6.57], [2.22, 9.66, 2.73], [9.35, 9.75, 3.05], [8.07, 3.3, 6.39]]}}, "density": {"method": "The volume that VASP's r²SCAN+rVV10 gave after the learned potential's quench.", "known_error": "It was 4% from the measured density (root mean square) in 45 oxide glasses and dense films.", "g_per_cm3": 5.89}, "thermal_conductivity": {"method": "Calculated by the harmonic theory of Allen and Feldman, in r²SCAN+rVV10 without spin, by our plane-wave PAW DFT code. That relaxed the cell's atoms again at its volume, to 0.003 eV/Å, and found its force constants by perturbation theory, at 500 eV and Γ. They were interpolated to 4×4×4 wavevectors, with the long-ranged forces of the Born charges. A mode's diffusivity sums its couplings to the others by the heat flux, and we gave that sum's delta function a Gaussian's standard deviation of 1.1 meV, which is four spacings of the lower half of the modes. The modes have Bose–Einstein statistics, and the structure is frozen at every temperature. Anharmonicity, the long free paths of sound waves, any electrons' heat and a film's interfaces are left out.", "known_error": "It usually reads low, and it failed its check on films. For about 55 bulk oxide glasses at room temperature, it gave a median 0.8 of the measured value, and 0.65 to 1.1 for eight in ten. About a quarter of those were measured as diffusivities, which we multiplied by our own heat capacities. For 19 oxide and nitride films the median was 0.8 too, but that range was 0.5 to 1.6, and it predicted the changes between one laboratory's films no better than assuming none. In–Zn and In–Ga–Zn oxides read 0.45 to 0.75, and no oxide of Hf or Zr could be checked. Other temperatures are nearly unchecked, and the cold values can be much lower still, as Si₃N₄'s was at 100 K.", "at_300_k_w_per_m_k": 0.951, "along_x_y_and_z_at_300_k_w_per_m_k": [0.973, 0.93, 0.95], "by_temperature_w_per_m_k": {"100 K": 0.467, "150 K": 0.659, "200 K": 0.793, "250 K": 0.887, "300 K": 0.951, "400 K": 1.03, "500 K": 1.07, "600 K": 1.1}}, "dielectric_response": {"method": "Perturbation theory in r²SCAN+rVV10 by our DFT code, on a shifted 2×2×2 mesh, with the ions' part from the harmonic modes at Γ. One soft mode can dominate that part in a cell.", "known_error": "These weren't themselves checked against measurements. In 356 oxide cells both constants were a median 2% above those of a method in VASP, whose static constant erred by about 25% against measured oxides. That one was 1.6 to 1.8 times too high for five of nine films with much La or Zr, and only 0.4 to 0.6 of the four highest measured constants, those of Nb₂O₅, SrTa₂O₆, LaLuO₃ and a bismuth borate.", "electronic_dielectric_constant": 4.51, "static_dielectric_constant": 21.6, "mean_born_charges_e": {"Hf": 4.96, "O": -2.53, "Y": 4.02, "Zr": 5.03}}, "notes_on_the_results": {"remarks": ["3 of the 6 melts showed Bragg peaks at first, and ended amorphous only when cooled again, faster."]}, "run_times": ["r²SCAN+rVV10 relaxation, perturbation theory with a field and Allen–Feldman sums in our DFT code (99 atoms): 587 s on 16 vCPUs (AMD EPYC)."]}